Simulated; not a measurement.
{"formula": "MgPd3", "space_group": "P6_3/mmc", "property": "relaxed structure and formation energy", "method": {"name": "r²SCAN", "program": "dft", "known_error": "On alloys and other crystals with few anions or none in our tests, it missed measured formation enthalpies by 0.05 eV per atom and volumes by 1.5% on average. Its competing phases and elements may have used any of our builds. Put on one zero, their energies agreed within 0.13 meV per atom in nine of ten, but about one magnetic run in fifty ended in another state."}, "notes": ["A learned potential took the relaxation's first steps, and DFT finished it. No distortion of lower symmetry was looked for, except any that an order of spins or orbitals brings, so the crystal may be unstable against one.", "The hull is built from a list of measured and predicted phases of these elements, in the same method. Most of those were relaxed by a learned potential and then loosely by DFT, which in a few left the potential's cell as it was.", "In our tests the cohesive energies of 22 transition metals missed by 0.4 eV per atom on average, and a compound carries its elements' errors in proportion.", "The states at the Fermi level are averaged over about 0.1 eV.", "The formation energy is relative to hcp Mg and fcc Pd (ferromagnetic in r²SCAN, unlike the real metal; the moments lower that metal by about 10 meV per Pd atom)."], "caution": "Some of these results are doubtful; see the notes after them.", "values": {"formation_energy_eV_per_atom": -0.45, "energy_above_hull_meV_per_atom": 21, "cohesive_energy_eV_per_atom": 3.95, "band_gap_eV": 0.0, "states_at_fermi_level_per_eV_per_atom": 1.14, "unenhanced_sommerfeld_coefficient_mJ_per_K2_per_mol_of_atoms": 2.68, "density_g_per_cm3": 9.35, "volume_Å3_per_atom": 15.26, "magnetic_order": "ferromagnetic", "kind_of_order_is_decided_in_this_method": false, "net_moment_μB_per_formula_unit": 0.16, "dimensions_of_bonding": 3, "is_polar": false, "nearest_neighbours_Å": {"Mg–Pd": 2.77}, "neighbours": {"Mg": "12 Pd (6 at 2.77 and 6 at 2.79 Å) [anticuboctahedron]", "Pd": "4 Mg (2 at 2.77 and 2 at 2.79 Å) and 8 Pd (4 at 2.77 and 4 at 2.79 Å) [anticuboctahedron]"}, "shortest_distances_of_other_pairs_Å": {"Mg–Mg": 3.94}, "lowest_mixture_of_other_formulas": [{"formula": "MgPd4", "space_group": "I4/m", "share_of_atoms": 0.625, "formation_energy_eV_per_atom": -0.387, "structure_is_from": "Alexandria"}, {"formula": "MgPd2", "space_group": "Pnma", "share_of_atoms": 0.375, "formation_energy_eV_per_atom": -0.587, "structure_is_from": "the Materials Project"}], "energy_above_that_mixture_meV_per_atom": 12}, "structure": {"cell": {"a": 5.587, "c": 4.514}, "sites": [["Mg", "2c", "1/3", "2/3", 0.25], ["Pd", "6h", 0.8333, 0.6666, 0.25]], "relaxed_in": "r²SCAN", "before_relaxation": {"source": "a calculated one from the Alexandria database", "space_group": "P6_3/mmc", "cell": {"a": 5.643, "c": 4.55}, "sites": [["Mg", "2c", "1/3", "2/3", 0.25], ["Pd", "6h", 0.8334, 0.6668, 0.25]]}}, "notes_on_the_results": {"notes": ["The crystal lies 21 meV per atom above another structure of this formula, one from the Materials Project in space group I4/mmm. That structure has a formation energy of −0.471 eV per atom and 15.2 Å³ per atom, and is listed with 8 atoms in its primitive cell. On its own mesh of k-points, that structure's gap is zero in r²SCAN.", "The magnetic order is undecided, since the lowest states are too close to rank with confidence. DFT often gives a metal weak moments that the real one lacks, so this one's may not be real."]}, "run_times": {"relaxation_and_ground_state": ["The learned potential PET-MAD, first guess at the structure, which DFT may not use (8 atoms): 13 s on 4 vCPUs (AMD EPYC).", "r²SCAN single point, 10 runs (8 atoms): from 7 s (441 k-points, light settings) to 41 s (441 k-points, spin-polarised, light settings) on 4 vCPUs (Intel Xeon), summing to 3.0 min.", "r²SCAN single point, 2 runs (16 atoms, spin-polarised, light settings): 15 s (245 k-points) and 19 s (216 k-points) on 16 vCPUs (Intel Xeon).", "r²SCAN relaxation, 2 runs (8 atoms, 392 k-points, spin-polarised, 5 steps): 14 to 21 s each on 16 vCPUs (Intel Xeon).", "r²SCAN single point with band energies (8 atoms, 891 k-points, bands at 166 k-points, spin-polarised): 21 s on 16 vCPUs (Intel Xeon).", "Together these used 37 vCPU-minutes."]}}